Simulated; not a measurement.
{"formula": "BaTiSe3", "space_group": "P6_3/mmc", "property": "surface energy and work function", "of": {"face": "(1 0 -1 1)", "terminations": ["BaSe, with Ti at 0.37 Å beneath it as cut", "2 Se, with Ti at 0.34 Å beneath it as cut"]}, "method": {"name": "r²SCAN+rVV10 on a slab", "program": "dft", "known_error": "In our r²SCAN tests, work functions were 0.2 eV too low on average and up to 0.7 (37 faces of 16 crystals), and five elements' mean surface energies within 21% of measurement; compounds' are untested."}, "notes": ["The surface stress is rough: in our test on one face of a metal, it went from 0.8 to 1.9 N/m with the mesh and the thickness.", "The cut breaks 16.6 Ba–Se (3.51 to 3.61 Å), 5.0 Ti–Se (2.55 Å) and 1.7 Ti–Ti (3.00 Å) bonds per nm², for the two new faces together.", "The slab's two sides differ, so its energy and stress are their means, and any pair of numbers is in the order of the terminations.", "The slab is bare and stoichiometric. A learned potential (PET-OMat) chose its cut and starting positions, from which r²SCAN+rVV10 relaxed it, with its middle held. A reconstruction may have been missed, and no other thickness was tried."], "caution": "Some of these results are doubtful; see the notes after them.", "structure": {"cell": {"a": 7.028, "c": 6.008}, "sites": [["Ba", "2c", "1/3", "2/3", 0.25], ["Ti", "2a", 0, 0, 0], ["Se", "6h", 0.8306, 0.6612, 0.25]], "relaxed_in": "r²SCAN+rVV10", "starting_structure": "a calculated one from the Materials Project", "slab": {"atoms": 30, "thickness_A": 12.8, "surface_cell": {"a": 7.03, "b": 9.25, "gamma": 67.7}}}, "values": {"mean_surface_energy_J_per_m2": 0.55, "work_function_eV": null, "mean_tensile_surface_stress_averaged_over_directions_N_per_m": 0.7, "outer_atoms_move_out_from_slab_middle_A": [{"Se": 0.28, "Ba": -0.38}, {"Se": 0.39}]}, "ground_state": {"method": "r²SCAN+rVV10", "program": "dft", "energy_above_hull_meV_per_atom": 5, "magnetic_order": "none"}, "notes_on_the_results": {"notes": ["The crystal has next to no gap, but the slab has one of 0.26 eV, and its Fermi level is taken at the middle of that. So its levels are unreliable, and aren't given as values.", "Relaxing forms new Se–Se bonds of 2.37 Å.", "It moves Se atoms by up to 1.0 Å, so the values are of a face that has rearranged, and may no longer end as it was cut.", "Another cut of this face gives 0.51 J/m², as the mean of its two sides."]}, "run_times": {"this_property": ["The learned potential PET-OMat, first guess at the structure, which DFT may not use (10 atoms): 10 s on 4 vCPUs (AMD EPYC).", "The learned potential PET-OMat, screening and relaxations of candidate slabs, 4 runs (at most 112 atoms): from 53 s (1 face) to 6.0 min (12 faces) on 16 vCPUs, summing to 9.4 min.", "r²SCAN+rVV10 relaxation in a fixed cell, 4 runs (cell with vacuum): from 41 s (30 atoms, 18 k-points, 5 steps) to 2.1 min (30 atoms, 24 k-points, 7 steps) on 16 vCPUs (AMD EPYC), summing to 6.0 min.", "r²SCAN+rVV10 single point, 8 runs: from 20 s (10 atoms, 855 k-points) to 2.1 min (30 atoms, 64 k-points, cell with vacuum) on 16 vCPUs, summing to 7.6 min.", "r²SCAN+rVV10 single point with band energies (30 atoms, 64 k-points, bands at 15 k-points, cell with vacuum): 96 s on 16 vCPUs (AMD EPYC).", "Together these used 6.6 vCPU-hours.", "These runs were for 4 cuts of its faces together."]}}